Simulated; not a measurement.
{"formula": "Ca3VN3", "space_group": "Cmcm", "property": "lattice thermal conductivity", "of": {"temperature_K": 600}, "method": {"name": "the phonons' Boltzmann equation with three-phonon, four-phonon and isotope scattering, and wave-like tunnelling between branches, on forces from r²SCAN", "program": "The DFT code, phono3py 4.13 and FourPhonon 1.3, with our own scripts for the force constants", "known_error": "In our test of r²SCAN near 300 K on 44 crystals that are bonded in three dimensions, it lay typically 13% above single crystals' measured values and 50% above polycrystals', and one in ten was off by a factor of 2."}, "notes": ["The conductivity is a mean over directions, for the perfect lattice as it is at 0 K, whether or not that survives to this temperature.", "The force constants were fitted to the forces in 100 randomly displaced supercells, with Born charges found by perturbation theory with r²SCAN.", "The strongest bonds set the cubic forces' share, which says little of a loosely held atom.", "The carriers' medians are weighted by the heat that each mode carries, and that of the free path needn't be the product of the other two. These medians follow whichever modes still carry the heat, so more scattering can raise them.", "Branches are counted from the lowest at each wavevector.", "The phonons' mesh has 450 wavevectors, and a listed mode's share of the heat is that of all its equivalent wavevectors together. The modes nearest Γ also stand for the longer waves that the mesh misses, so their shares, and those of the lowest frequencies, depend on the mesh. The four-phonon rates are sampled at random, so the lifetime and share of a mode that is scattered mostly that way can be far off.", "Tunnelling between branches is in the conductivity, and is left out of the shares of the heat and of the medians.", "The grains' walls are taken to scatter every phonon. The values by axis within one grain have the bulk crystal's tunnelling.", "An element's sites are numbered in the order in which the structure lists them.", "Wavevectors q are in the reciprocal axes of the conventional cell."], "values": {"conductivity_W_per_m_K": 4.1, "conductivity_by_axis_W_per_m_K": {"a": 3.4, "b": 4.0, "c": 4.7}, "isotopically_pure_conductivity_W_per_m_K": 4.1, "conductivity_in_100_nm_grains_W_per_m_K": 3.0, "conductivity_by_axis_within_one_100_nm_grain_W_per_m_K": {"a": 2.6, "b": 3.0, "c": 3.5}, "frequency_below_which_heat_is_carried_in_100_nm_grains_cm-1": {"50%": 108, "90%": 283}, "percent_of_heat_by_the_lowest_three_branches_in_100_nm_grains": 51, "lattice_thermal_diffusivity_mm2_per_s": 1.6, "isochoric_heat_capacity_MJ_per_m3_K": 2.46, "heat_carriers": {"median_free_path_nm": 16, "median_speed_km_per_s": 3.9, "median_lifetime_ps": 2.9, "percent_of_heat_capacity_that_carries_half_the_heat": 0.69}, "frequency_below_which_heat_is_carried_cm-1": {"50%": 76, "90%": 244}, "percent_of_heat_by_frequency_cm-1": {"0 to 50": 34, "50 to 100": 26, "100 to 150": 16, "150 to 200": 10, "200 to 250": 5, "250 to 300": 3, "300 to 350": 2, "over 350": 4}, "percent_of_heat_by_branch": {"1": 23, "2": 32, "3": 8, "4": 10, "5": 2, "6": 3, "7 to 42": 22}, "modes_that_carry_the_most_heat": [{"branch": 2, "at": "q = (0, 1/5, 0)", "equivalent_wavevectors": 2, "frequency_cm-1": 27, "speed_km_per_s": 4.2, "lifetime_ps": 80, "percent_of_heat": 5.2}, {"branch": 2, "at": "q = (0, 0, 1/9)", "equivalent_wavevectors": 2, "frequency_cm-1": 31, "speed_km_per_s": 4.2, "lifetime_ps": 64, "percent_of_heat": 5.1}, {"branch": 1, "at": "q = (0, 0, 1/9)", "equivalent_wavevectors": 2, "frequency_cm-1": 30, "speed_km_per_s": 4.0, "lifetime_ps": 61, "percent_of_heat": 4.4}, {"branch": 2, "at": "q = (1/5, 1/5, 0)", "equivalent_wavevectors": 4, "frequency_cm-1": 41, "speed_km_per_s": 4.0, "lifetime_ps": 32, "percent_of_heat": 4.0}, {"branch": 1, "at": "q = (1/5, 0, 0)", "equivalent_wavevectors": 2, "frequency_cm-1": 31, "speed_km_per_s": 3.9, "lifetime_ps": 52, "percent_of_heat": 3.9}, {"branch": 1, "at": "q = (0, 1/5, 1/9)", "equivalent_wavevectors": 4, "frequency_cm-1": 40, "speed_km_per_s": 4.0, "lifetime_ps": 20, "percent_of_heat": 2.3}, {"branch": 4, "at": "q = (1/5, 1/5, 1/9)", "equivalent_wavevectors": 8, "frequency_cm-1": 89, "speed_km_per_s": 6.7, "lifetime_ps": 3.5, "percent_of_heat": 2.1}, {"branch": 2, "at": "q = (1/5, 0, 1/9)", "equivalent_wavevectors": 4, "frequency_cm-1": 46, "speed_km_per_s": 4.2, "lifetime_ps": 14, "percent_of_heat": 2.0}], "heat_capacity_weighted_anharmonic_linewidth_percent_of_frequency": 3.5, "cubic_forces_at_classical_thermal_displacements_percent_of_harmonic": 21, "four_phonon_percent_of_heat_carrying_phonons_scattering": 17, "tunnelling_percent_of_conductivity": 14}, "structure": {"cell": {"a": 8.49, "b": 10.329, "c": 5.053}, "sites": [["Ca", "4c", 0, 0.1083, 0.25], ["Ca", "8g", 0.2138, 0.3848, 0.25], ["V", "4c", 0, 0.6973, 0.25], ["N", "4c", 0, 0.8728, 0.25], ["N", "8g", 0.1928, 0.6241, 0.25]], "relaxed_in": "r²SCAN", "starting_structure": "a measured one from the Crystallography Open Database"}, "ground_state": {"method": "r²SCAN", "program": "dft", "energy_above_hull_meV_per_atom": 0, "magnetic_order": "none"}, "notes_on_the_results": {"notes": ["The conductivity would be 23% higher without four-phonon scattering, and 1% lower in the relaxation-time approximation.", "Our own correction for the longest sound waves, which phono3py's mesh samples poorly, gives 14% of the conductivity.", "Tunnelling isn't calculated again for the mean values without four-phonon scattering, with one isotope of each element and in grains, but is held at 0.55 W/(m K).", "By the fitted force constants, the lowest optical mode at Γ is 63 cm⁻¹, with 82% of its kinetic energy on Ca (60% on Ca2 and 22% on Ca1) and 14% on N (11% on N2); and the lowest mode of the waves that double the cell, at q = (1/2, 1/2, 0), is 81 cm⁻¹, with 76% of its kinetic energy on Ca (47% on Ca2 and 28% on Ca1), 14% on N and 10% on V.", "A separate calculation of its harmonic spectrum, by frozen waves, found no imaginary mode at its own wavevectors.", "The remaining notes are on the crystal's structure and ground state.", "At its size, the gap in r²SCAN is typically 20 to 40% too narrow, by our tests, and can be under half the real one."]}, "run_times": {"this_property": ["Drawing of randomly displaced supercells: 2 s on 4 vCPUs (AMD EPYC).", "r²SCAN single point, 92 runs: from 9 s (56 atoms, 2×2×2 k-mesh) to 34 s (70 atoms, 2×2×2 k-mesh) on 16 vCPUs (AMD EPYC), summing to 25 min.", "r²SCAN single point, 12 runs (42 atoms, 2×2×2 k-mesh): 27 to 37 s each on 4 vCPUs, summing to 6.3 min.", "r²SCAN DFPT permittivity and Born charges with their ground state (14 atoms, 90 k-points, 432-point k-mesh for the density and further k-points of its own for the field's response): 3.5 min on 4 vCPUs (Intel Xeon 6975P-C).", "phono3py and FourPhonon, phonon Boltzmann transport with three-phonon scattering and randomly sampled four-phonon processes, after a fit of force constants to given forces (14 atoms, 450 three-phonon q-points): 2.9 min on 16 vCPUs (Intel Xeon).", "Together these used 8.2 vCPU-hours."]}}